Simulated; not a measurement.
{"formula": "CrRh3", "space_group": "P6_3/mmc", "property": "altermagnetism and spin splitting", "method": {"name": "r²SCAN", "program": "dft", "known_error": "Its classing of a given order agreed with a second analysis for all 137 antiferromagnets in our tests, so it is as sure as the calculated order and structure."}, "notes": ["In the calculated order, spins are opposed in half of the Cr–Cr pairs at 3.78 Å and in all at 4.29 Å. The real crystal's pattern can be another.", "The remaining notes are on the crystal's structure and ground state.", "r²SCAN puts the magnetic metals Cr, Fe and Co too low in energy beside many of their compounds, so one that has been made can seem unstable, most of all where that element is among its competing phases.", "r²SCAN can give a metal moments that are too large, or that the real one lacks, and can choose the wrong order."], "caution": "The crystal's structure or ground state is in some doubt; see the notes after the results.", "structure": {"cell": {"a": 5.39, "c": 4.294}, "sites": [["Cr", "2c", "1/3", "2/3", 0.25], ["Rh", "6h", 0.8319, 0.6638, 0.25]], "relaxed_in": "r²SCAN", "starting_structure": "a calculated one from the Alexandria database"}, "values": {"is_altermagnet": false, "largest_spin_moment_within_a_sphere_μB": 2.55}, "ground_state": {"method": "r²SCAN", "program": "dft", "energy_above_hull_meV_per_atom": 25, "magnetic_order": "antiferromagnetic"}, "notes_on_the_results": {"notes": ["It isn't an altermagnet, since a translation takes one spin's atoms to the other's, which makes the two spins' bands the same at every k-point. None of the orders that were searched is one.", "The remaining notes are on the crystal's structure and ground state.", "The crystal lies 25 meV per atom above another structure of this formula, one from the Materials Project in space group Pm-3m.", "In its magnetic order, a distortion shifts atoms by up to 0.02 Å, which is averaged out in the structure that is given."]}}